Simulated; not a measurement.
{"formula": "C10H10CrO5S", "space_group": "P-1", "property": "refractive index and optical absorption", "method": {"name": "r²SCAN+rVV10 by independent particles, moved to HSE06's gap, without excitons, local fields, phonons or spin–orbit coupling", "program": "dft", "known_error": "In our tests on three crystals of molecules or rare-gas atoms the refractive index was 6 to 9% too high, partly because their relaxed cells are denser than the measured ones."}, "notes": ["The onsets rest on HSE06's gap, which is too narrow in such crystals, and leave out excitons, which lower a real edge and so take back much of that error, or reverse it. In our two tests, that gap lay 0.3 and 0.4 eV above the measured edge of absorption.", "Coordinates of k are in the reciprocal axes of the conventional cell.", "The remaining notes are on the crystal's structure and ground state.", "In a crystal of molecules, the gap in r²SCAN+rVV10 was typically 35 to 45% narrower than by G₀W₀ in our tests."], "structure": {"cell": {"a": 6.005, "b": 8.44, "c": 12.321, "alpha": 77.84, "beta": 80.83, "gamma": 87.24}, "sites": [["Cr", "2i", 0.178, 0.2773, 0.1909], ["H", "2i", 0.086, 0.644, 0.3704], ["H", "2i", 0.1375, 0.3913, 0.5166], ["H", "2i", 0.1253, 0.0982, 0.6123], ["H", "2i", 0.1648, 0.4459, 0.6443], ["H", "2i", 0.1573, 0.151, 0.7397], ["H", "2i", 0.2409, 0.8367, 0.1975], ["H", "2i", 0.3442, 0.9815, 0.078], ["H", "2i", 0.4655, 0.731, 0.3462], ["H", "2i", 0.4681, 0.1297, 0.835], ["H", "2i", 0.496, 0.232, 0.5226], ["C", "2i", 0.0098, 0.7608, 0.6694], ["C", "2i", 0.0249, 0.8271, 0.8726], ["C", "2i", 0.039, 0.4781, 0.1449], ["C", "2i", 0.0976, 0.355, 0.6078], ["C", "2i", 0.1978, 0.188, 0.6484], ["C", "2i", 0.333, 0.0562, 0.2352], ["C", "2i", 0.3675, 0.9314, 0.1644], ["C", "2i", 0.3803, 0.3093, 0.0543], ["C", "2i", 0.3782, 0.3812, 0.2546], ["C", "2i", 0.4528, 0.1896, 0.6134], ["O", "2i", 0.0432, 0.3966, 0.8822], ["O", "2i", 0.1178, 0.7857, 0.5819], ["O", "2i", 0.148, 0.891, 0.911], ["O", "2i", 0.5035, 0.3307, 0.9715], ["O", "2i", 0.4968, 0.4474, 0.2943], ["S", "2i", 0.4171, 0.0114, 0.3613]], "relaxed_in": "r²SCAN+rVV10", "starting_structure": "a measured one from the Crystallography Open Database"}, "values": {"refractive_index_at_long_wavelengths": 1.88, "electronic_permittivity": 3.55, "refractive_index_at_589_nm": 1.98, "refractive_index_at_589_nm_by_polarisation": {"at 30° from a": 1.89, "at 33° from b": 1.94, "at 50° from c": 2.1}, "birefringence_at_long_wavelengths": 0.142, "birefringence_at_589_nm": 0.209, "abbe_number": 11, "onset_of_direct_absorption_at_1_per_μm_eV": 3.29, "onset_above_band_gap_eV": 0.04, "onset_of_direct_absorption_at_10_per_μm_eV": 3.43, "direct_absorption_at_589_nm_per_μm": 0, "efficiency_of_an_ideal_solar_cell_0.5_μm_thick_by_direct_absorption_percent": 2.1}, "ground_state": {"method": "r²SCAN+rVV10", "program": "dft", "energy_above_hull_meV_per_atom": 342, "magnetic_order": "none"}, "notes_on_the_results": {"notes": ["Every transition is moved up by 0.86 eV, which makes the least direct gap 3.27 eV, as in HSE06. That is also its band gap, to within 0.02 eV.", "The transition across r²SCAN+rVV10's least direct gap, at the zone-boundary point k = (0.5, 0.5, 0.5), is forbidden or nearly so: its Kane energy 2|p|²/m is under 0.01 eV. The first transition at that point whose mean Kane energy is 1 eV or more lies 1.25 eV higher.", "Some polarisation reaches 1 per μm at 3.27 eV, and each has done so by 4.36 eV. But they don't all reach it at once until 4.51 eV.", "Up to 10 eV, the mean ε₂, smoothed by 0.1 eV, has peaks of 4.4 at 3.6 eV, 3.2 at 4.6 eV, 9.9 at 5.2 eV and 1.5 at 8.3 eV."]}, "run_times": {"this_property": ["HSE06 single point with band energies (54 atoms, 20 k-points, bands at 6 k-points): 84 s on 32 vCPUs (Intel Xeon).", "r²SCAN+rVV10 single point with independent-particle optics (54 atoms, 36 k-points, 18-point k-mesh for the optics, 250 bands, k·p interpolation between the k-points): 58 s on 16 vCPUs (Intel Xeon).", "r²SCAN+rVV10 single point with independent-particle optics (54 atoms, 36 k-points, 1 k-point for the optics, 82 empty bands): 68 s on 16 vCPUs (Intel Xeon).", "Together these used 78 vCPU-minutes."]}}